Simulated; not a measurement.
{"formula": "RhGa", "space_group": "Pm-3m", "property": "surface energy and work function", "of": {"face": "(1 1 1)", "termination": "half a plane of Rh, with Ga at 0.87 Å beneath it as cut"}, "method": {"name": "r²SCAN on a slab", "program": "dft", "known_error": "In our r²SCAN tests, work functions were 0.2 eV too low on average and up to 0.7 (37 faces of 16 crystals), and five elements' mean surface energies within 21% of measurement; compounds' are untested."}, "notes": ["The surface stress is rough: in our test on one face of a metal, it went from 0.8 to 1.9 N/m with the mesh and the thickness.", "The cut leaves half of one plane on each side, and a face that ends in a whole plane can have very different values.", "The cut breaks 38.4 Rh–Ga (2.60 Å), 19.2 Ga–Ga (3.00 Å) and 19.2 Rh–Rh (3.00 Å) bonds per nm², for the two new faces together.", "The slab is bare and stoichiometric. A learned potential (PET-OMat) chose its cut and starting positions, from which r²SCAN relaxed it. A reconstruction may have been missed, and no other thickness was tried."], "structure": {"cell": {"a": 3.003}, "sites": [["Rh", "1a", 0, 0, 0], ["Ga", "1b", 0.5, 0.5, 0.5]], "relaxed_in": "r²SCAN", "starting_structure": "a measured one from the Crystallography Open Database", "slab": {"atoms": 36, "thickness_A": 15.6, "surface_cell": {"a": 4.25, "b": 7.36, "gamma": 90.0}}}, "values": {"surface_energy_J_per_m2": 1.59, "work_function_eV": 4.76, "tensile_surface_stress_averaged_over_directions_N_per_m": 2.9, "outer_atoms_move_out_from_slab_middle_A": {"Rh": -0.32}}, "ground_state": {"method": "r²SCAN", "program": "dft", "energy_above_hull_meV_per_atom": 0, "magnetic_order": "none"}, "notes_on_the_results": {"notes": ["Another cut of this face gives 1.69 J/m², as the mean of its two sides.", "Another cut of this face gives 1.65 J/m²."]}, "run_times": {"this_property": ["The learned potential PET-OMat, first guess at the structure, which DFT may not use (2 atoms): 8 s on 4 vCPUs (AMD EPYC).", "The learned potential PET-OMat, screening and relaxations of candidate slabs, 3 runs (at most 112 atoms): from 15 s (1 face) to 36 s (7 faces) on 16 vCPUs (Intel Xeon), summing to 68 s.", "r²SCAN relaxation in a fixed cell, 2 runs (cell with vacuum): 24 s (20 atoms, 81 k-points, 4 steps) and 55 s (14 atoms, 108 k-points, 5 steps) on 4 vCPUs.", "r²SCAN relaxation in a fixed cell, 3 runs (cell with vacuum): from 18 s (18 atoms, 81 k-points, 5 steps) to 40 s (36 atoms, 45 k-points, 6 steps) on 16 vCPUs (AMD EPYC), summing to 87 s.", "r²SCAN single point, 5 runs (cell with vacuum): from 17 s (18 atoms, 169 k-points) to 69 s (36 atoms, 104 k-points) on 16 vCPUs (AMD EPYC), summing to 3.7 min.", "r²SCAN single point, 4 runs: from 8 s (4 atoms, 3,718 k-points) to 48 s (4 atoms, 3,952 k-points) on 4 vCPUs, summing to 1.7 min.", "Together these used 1.9 vCPU-hours.", "These runs were for 5 cuts of its faces together."]}}